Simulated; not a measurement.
{"formula": "Sm5Rh4", "space_group": "Pnma", "property": "Bader charges", "method": {"name": "r²SCAN, with Bader's analysis of the density", "program": "our DFT code", "known_error": "In our tests on ten compounds of lanthanides with 4f in the core, our DFT code's charge on the lanthanide was 0.03 to 0.08 e higher than VASP's, and no other element's differed by more."}, "notes": ["Sites are numbered by element in the order of the structure's list, and are given only where an element's atoms differ by 0.05 e or more.", "A Bader charge is not an oxidation state: in a salt it's usually smaller, and in an alloy it also counts how the atoms share the space.", "Our own script averages the atoms' charges, and gives any maximum of the density on a bond between two like atoms of a non-metal or metalloid to those atoms.", "Electrons between the atoms, as in an electride, count as an atom's unless the density has a maximum there.", "The remaining notes are on the crystal's structure and ground state.", "Sm is calculated as trivalent, with its 4f electrons held in the core, so their moment and levels are left out. Its PAW file is pslibrary's, regenerated with an added f projector that was set by agreement with VASP."], "structure": {"cell": {"a": 7.427, "b": 14.693, "c": 7.579}, "sites": [["Sm", "4c", 0.1792, 0.25, 0.0129], ["Sm", "8d", 0.0086, 0.5924, 0.6801], ["Sm", "8d", 0.1607, 0.6221, 0.1679], ["Rh", "4c", 0.0454, 0.25, 0.599], ["Rh", "4c", 0.3064, 0.25, 0.3543], ["Rh", "8d", 0.1799, 0.039, 0.9665]], "relaxed_in": "r²SCAN", "starting_structure": "a calculated one from the Materials Project"}, "values": {"mean_charges_e": {"Sm": 1.34, "Rh": -1.67}, "charges_of_unlike_sites_e": {"Sm1": 1.25, "Sm2": 1.41, "Sm3": 1.31, "Rh1": -1.62, "Rh2": -1.58, "Rh3": -1.75}, "mean_basin_volumes_Å3": {"Sm": 19.5, "Rh": 27.4}}, "ground_state": {"method": "r²SCAN", "program": "our DFT code", "energy_above_hull_meV_per_atom": 0, "magnetic_order_without_4f_moments": "none"}, "run_times": {"this_property": ["Our DFT code, r²SCAN single point with Bader charges (36 atoms, 120 k-points): 79 s on 16 vCPUs (Intel Xeon)."]}}